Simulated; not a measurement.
{"formula": "Zr3O", "space_group": "R-3c", "property": "plasma frequency and Fermi velocity", "method": {"name": "r²SCAN", "program": "The DFT code and BoltzTraP2 26.3.1", "known_error": "In our tests on 28 metals, its plasma frequencies missed the measured ones by 13% in the median and were mostly too high, most of all in the magnets Fe and FeSn, at 1.7 and 2.6 times the measured."}, "notes": ["BoltzTraP2 interpolated the bands from 1156 irreducible k-points. The sums over the Fermi surface are at 300 K, without spin–orbit coupling. The plasma frequency is Drude's, unscreened. All electrons are taken to have one mean free path λ, which isn't calculated. Correlations that make electrons heavier are left out."], "structure": {"cell": {"a": 5.656, "c": 15.581}, "sites": [["Zr", "18e", 0.3419, 0, 0.25], ["O", "6b", 0, 0, 0]], "relaxed_in": "r²SCAN", "starting_structure": "a measured one from the Crystallography Open Database"}, "values": {"plasma_frequency_eV": 2.11, "rms_fermi_velocity_1e5_m_per_s": 3.07, "resistivity_times_mean_free_path_1e-16_ohm_m2": 34.8, "lowest_plasma_frequency_eV": 1.74, "highest_plasma_frequency_eV": 2.69, "resistivity_times_mean_free_path_along_best_axis_1e-16_ohm_m2": 21.2, "resistivity_times_mean_free_path_along_worst_axis_1e-16_ohm_m2": 51.3}, "ground_state": {"method": "r²SCAN", "program": "dft", "energy_above_hull_meV_per_atom": 0, "magnetic_order": "none"}, "notes_on_the_results": {"notes": ["The plasma frequency is 1.74 eV in the ab plane and 2.69 along c, with a root mean square of 2.11.", "The resistivity times λ is 51.3 × 10⁻¹⁶ Ω m² in the ab plane and 21.2 along c, with a harmonic mean of 34.8."]}, "run_times": {"this_property": ["r²SCAN single point with band energies (8 atoms, 7×7×7 k-mesh, bands at 65 k-points): 22 s on 4 vCPUs (Intel Xeon).", "r²SCAN single point with band energies, 6 runs (8 atoms, 7×7×7 k-mesh): from 4 s (bands at 189 k-points) to 21 s (bands at 1,156 k-points) on 16 vCPUs (AMD EPYC), summing to 50 s.", "BoltzTraP2, band interpolation and Boltzmann transport, 4 runs (8 atoms, 8 bands): from 5 s (65 irreducible k-points) to 14 s (1,156 irreducible k-points) on 4 vCPUs (AMD EPYC), summing to 29 s.", "Together these used 17 vCPU-minutes."]}}